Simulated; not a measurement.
{"formula": "BaAgIn2", "space_group": "Cmcm", "property": "optical response and colour of a metal", "method": {"name": "r²SCAN", "program": "dft", "known_error": "In our tests on 21 metals, its reflectance near 633 nm missed the measured one by 4 percentage points in the median, but by 19 to 28 in copper, TiN and AuAl₂, and in an earlier test by 38 in VN."}, "notes": ["The spectrum is that of independent particles, without local fields or spin–orbit coupling. The free electrons' damping isn't calculated, but taken as 0.1 eV. The transitions between bands are smeared by 0.1 eV, and their lifetimes, which would smooth peaks and dips, are left out.", "A reflectance is a flat surface's at normal incidence, and the colour is that of its mirror reflection in daylight. They and ε are means over polarisations. The film is free-standing and has that mean ε, and the sunlight is AM1.5G. The sphere is far smaller than the wavelength, and a value for a range is a mean over photon energy. The dip is the lowest clear local minimum from 390 to 750 nm, and its place is only rough.", "r²SCAN puts the filled d bands of Ag too high, so any transitions from them begin too low, in a true metal by some tenths of an eV.", "The lowest plasmon is taken as the first energy at which ε₁ rises through zero with an ε₂ under 2, or under 5 if that zero is sharp. The strongest peak of energy loss can lie far higher. Over 8 eV ε₁ often grazes zero, so the plasmon can be many eV wide, and another zero could have counted. Its energy hasn't been tested against measurement."], "values": {"unscreened_plasma_energy_of_free_electrons_eV": 3.96, "least_unscreened_plasma_energy_over_polarisations_eV": 3.46, "polarisation_of_plasmon_and_onset": "along c", "lowest_plasmon_eV": 9.5, "interband_onset_eV": null, "reflectance_percent": {"450 nm": 54, "550 nm": 54, "633 nm": 51, "650 nm": 51}, "permittivity_at_633_nm": {"ε1": 1.3, "ε2": 18}, "dip_in_reflectance": {"wavelength_nm": 630, "reflectance_percent": 51}, "interband_ε2": {"0.5 eV": 42, "0.75 eV": 30, "1 eV": 24, "1.25 eV": 19, "1.5 eV": 20, "2 eV": 18, "3 eV": 14, "5 eV": 3.1}, "colour_CIELAB": {"L*": 78, "a*": -2, "b*": -1, "C*": 2}, "sunlight_absorbed_by_an_opaque_piece_percent": 43, "daylight_through_a_10_nm_film_percent": 24, "width_of_hyperbolic_range_eV": 0.0, "absorption_of_a_small_sphere_in_water_um2_per_um3": {"400 to 700 nm": 16, "700 to 1350 nm": 6.7}, "mean_interband_ε2_from_800_to_2500_nm": 25}, "structure": {"cell": {"a": 4.606, "b": 12.651, "c": 8.064}, "sites": [["Ba", "4c", 0, 0.0481, 0.25], ["Ag", "4c", 0, 0.7715, 0.25], ["In", "8f", 0, 0.3359, 0.0584]], "relaxed_in": "r²SCAN", "starting_structure": "a calculated one from the Alexandria database"}, "ground_state": {"method": "r²SCAN", "program": "dft", "energy_above_hull_meV_per_atom": 46, "magnetic_order": "none"}, "notes_on_the_results": {"notes": ["The free electrons' plasma energy is 3.96 eV (3.9 along a, 3.5 along b and 4.4 along c). The plasmon is given for light polarised along c, where the crystal conducts best. That polarisation's ε₁ first rises through zero at 1.38 eV, but with an ε₂ of 14 that is too damped to count as a plasmon. The lowest zero that is sharp, or has little loss, is the plasmon at 9.50 eV.", "For light polarised along c, the ε₂ of the transitions between bands is already over 1 at 0.3 eV, the lowest energy that is looked at, so no onset is given. A clear window, in which it stays under 1 just above the plasmon, is looked for only where the plasmon lies under 5 eV.", "At 633 nm, by axis, ε is 1.7 + 16i along a, −1.2 + 14i along b and 3.5 + 24i along c. Depending on the polarisation, it reflects 48% along a, 50% along b and 55% along c, a contrast of 7 points.", "The absorption of a small sphere of it in water has no strong, clear peak between 0.5 and 5 eV, but rises to 165 μm² per μm³ by 5 eV. The sphere's plasmon needs ε₁ near −3.5 and a small ε₂.", "From 1.18 eV to 2.23 eV, ε₁ is negative for one polarisation and positive for another, and that is the widest of several such stretches. But to count as hyperbolic it has to be larger in size than ε₂ in both, and no such range is 0.05 eV wide. Within that stretch it comes nearest at 1.31 eV, where ε is 4.4 + 21i along a, −3.0 + 23i along b and −3.4 + 14i along c.", "The remaining notes are on the crystal's structure and ground state.", "The crystal's relaxation began in space group P2_1/m with 8 atoms in the primitive cell, and ended within 0.03 Å of the higher symmetry of space group Cmcm."]}, "run_times": {"this_property": ["r²SCAN single point with independent-particle optics (8 atoms, 300 k-points, 131 bands, k·p interpolation between the k-points): 2.0 min on 4 vCPUs (AMD EPYC)."]}}